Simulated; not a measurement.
{"formula": "Ti4MnIn3", "space_group": "P4/mmm", "property": "magnetic moments under pressure", "method": {"name": "r²SCAN, from cells of slightly less and more volume with the shape and atoms relaxed, at 0 K", "program": "dft", "known_error": "In our tests of r²SCAN on three strongly magnetic metals, the net moment's fall with pressure was within 12% of the measured one in two of them, but three times too small in YFe₂, and in 29 crystals whose d ln m/d ln V was 1 or more, another meta-GGA found no magnetic order in half, and typically differed by a factor of two in the rest."}, "notes": ["The remaining notes are on the crystal's structure and ground state.", "r²SCAN can give a metal moments that are too large, or that the real one lacks, and can choose the wrong order."], "caution": "Some of these results are doubtful; see the notes after them.", "structure": {"cell": {"a": 3.017, "c": 15.477}, "sites": [["Ti", "2g", 0, 0, 0.0907], ["Ti", "2g", 0, 0, 0.3635], ["Mn", "1c", 0.5, 0.5, 0], ["In", "1d", 0.5, 0.5, 0.5], ["In", "2h", 0.5, 0.5, 0.2303]], "relaxed_in": "r²SCAN", "starting_structure": "a calculated one from the Alexandria database"}, "values": {"log_moment_slope_with_log_volume": 10.1, "hydrostatic_bulk_modulus_GPa": 106}, "ground_state": {"method": "r²SCAN", "program": "dft", "energy_above_hull_meV_per_atom": 49, "magnetic_order": "antiferromagnetic"}, "notes_on_the_results": {"notes": ["With 2% less and more volume (steps of 0.02 in ln V), and the shape and atoms relaxed, in the same magnetic order, the pressure changes by +2.26 and −1.99 GPa, which is a bulk modulus of 106 GPa. Each 1% of volume changes a by 0.24% and c by 0.52%.", "The integral of the spin density's size, which is 0.30 μB per atom, changes by −16.92% when squeezed and by +23.57% when stretched, so d ln m/d ln V is 10.12.", "Its elastic constants didn't settle whether the structure is mechanically stable, and these results are for it with its symmetry kept."]}, "run_times": {"this_property": ["r²SCAN relaxation in a fixed cell, 7 runs (16 atoms, 324 k-points, spin-polarised): from 29 s (3 steps) to 46 s (4 steps) on 16 vCPUs (AMD EPYC), summing to 4.3 min."]}}